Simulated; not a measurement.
{"formula": "SrY2Se4", "space_group": "Cmcm", "property": "spin–orbit splittings at the band edges", "method": {"name": "r²SCAN with spin–orbit coupling", "program": "dft", "known_error": "In our tests on 11 semiconductors with no atom heavier than tellurium, r²SCAN's split-off energies were typically 5% under the measured ones (in Carrier and Wei, arXiv:cond-mat/0403409), while its gaps are usually too narrow, and its spin splittings have had only one test against measurement (Sakano et al., arXiv:1205.3005)."}, "notes": ["The bands, and so the gap, were made self-consistent with spin–orbit coupling, with no atom moved.", "The crystal has an inversion, which with time reversal keeps every level twofold, so no band's spins are split.", "Coordinates of k are in the reciprocal axes of the conventional cell.", "The remaining notes are on the crystal's structure and ground state.", "The gap in r²SCAN+rVV10 is typically 20 to 30% too narrow, by our tests."], "caution": "Some of these results are doubtful; see the notes after them.", "structure": {"cell": {"a": 4.111, "b": 13.48, "c": 13.97}, "sites": [["Sr", "4c", 0, 0.1124, 0.25], ["Y", "8f", 0, 0.3655, 0.0687], ["Se", "4a", 0, 0, 0], ["Se", "4c", 0, 0.4478, 0.25], ["Se", "8f", 0, 0.2712, 0.616]], "relaxed_in": "r²SCAN+rVV10", "starting_structure": "a calculated one from the Alexandria database"}, "values": {"r²SCAN_gap_without_the_coupling_eV": 1.37, "r²SCAN_gap_with_the_coupling_eV": 1.29, "valence_top_at": "Γ", "conduction_bottom_at": "zone-boundary point k = (0, 1, 0)", "valence_spin_splitting_meV": 0, "valence_spin_splitting_coefficient_α_eV_Å": 0, "conduction_spin_splitting_meV": 0, "conduction_spin_splitting_coefficient_α_eV_Å": 0}, "ground_state": {"method": "r²SCAN+rVV10", "program": "dft", "energy_above_hull_meV_per_atom": 13, "magnetic_order": "none"}, "notes_on_the_results": {"notes": ["Without the coupling, the valence edge at Γ has three levels within 216 meV. With it, the second pair of levels there lies 113 meV lower than the first, and the third 423 meV lower. The closest fit to one threefold level has a split-off energy of 332 meV. That doesn't count as a value, since without the coupling another level lies only 225 meV beyond them, and may be among those pairs.", "Without the coupling, the conduction edge isn't a threefold level that lies clear of the other bands, so it gets no split-off energy.", "The remaining notes are on the crystal's structure and ground state.", "The crystal lies 13 meV per atom above another structure of this formula, one from the Materials Project in space group Pnma."]}, "run_times": {"this_property": ["r²SCAN single point, 2 runs (14 atoms): 11 s (24 k-points) and 20 s (96 k-points) on 4 vCPUs (AMD EPYC).", "r²SCAN single point with band energies (14 atoms, 24 k-points, bands at 60 k-points): 13 s on 16 vCPUs (AMD EPYC).", "r²SCAN single point with band energies, 2 runs (14 atoms, 24 k-points): 15 s (bands at 10 k-points) and 16 s (bands at 20 k-points) on 4 vCPUs (AMD EPYC).", "r²SCAN+SOC single point with band energies (14 atoms, 24 k-points, with a search for the band edges over many further k-points): 23 s on 16 vCPUs (AMD EPYC).", "Together these used 14 vCPU-minutes."]}}